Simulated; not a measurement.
{"material": "Ca(001) on Ti₂N(110) (anti-rutile structure)", "family": "metal films on conducting carbides and nitrides", "design": {"metal": "Ca(001)", "substrate": "Ti2N(110)"}, "interface": "Ca(001) on Ti₂N(110) (anti-rutile structure)", "metal_structure": "fcc", "model": "A clean film on a clean face, at 0 K. It is strained to a common cell with at least six of its atoms to a layer, and never to a smaller one or a multiple of that, even where the two lattices match, so it usually meets the face at many different sites. The work of adhesion is the work to part them, or twice the metal's surface energy if that is less. The contact angle follows from it by the Young–Dupré equation.", "method": "r²SCAN+rVV10 with PAW at 450 eV, in the DFT code. The learned potential PET-MAD searched for the face's reconstruction and the film's placing, and DFT relaxed the lowest that it found, with the ceramic's lower half held and the film's outer layers rigid. There is no dipole correction. Each material's crystal and surface energy, and an insulator's band edges, were calculated once beforehand, and aren't among this design's timed runs.", "check_against_measurements": {"summary": "The work of adhesion was compared with published wetting, mostly read at second hand (Samsonov 1980, Xiao 1996, Nicholas 1998, Frage 2002, and others). Nearly all is of liquid drops, whose works were divided by 0.78, the median ratio of the liquids' measured tensions to the calculated surface energies. Only six pairs on these crystals were scored, too few for a verdict. Changes between Ag, Cu, Co and Ni on TiN were 0.89 J/m² off, against 1.68 for predicting none. The one change of substrate was 2.7 J/m² off, against a single doubtful angle for Co on ZrN, so the least change is supported only for a change of metal. On TiN and TiC, Ag, Cu, Co and Sn came out 0.5 to 1.2 J/m² too high. Pairs that reacted in the laboratory or were disputed were left out, though some are allowed here, such as Co on TiC. The angle was not scored, and the height is unchecked. Those six are all on the rock salt structure. Two that were found later, Cu on Mo₂C and Ag on Ti₂SnC, were missed by 0.1 and 0.2 J/m². The second was calculated to wet fully, so its value is just twice silver's surface energy. The other structures are unchecked, as are films of Sb, Bi and compounds.", "properties": {"work of adhesion": {"bar": "missed, with an error in a change of 1.30 J/m² where at most 0.45 was allowed, on 4 independent changes where 8 were needed", "least_change_taken_as_resolved": "1.5 J/m²"}}}, "caution": "Some of these results are doubtful; see the notes after them.", "work_of_adhesion_J_per_m2": 1.1, "work_to_part_J_per_m2": 1.71, "work_to_part_before_sides_relax_J_per_m2": 2.33, "work_to_part_by_PET_MAD_J_per_m2": 1.49, "given_back_as_sides_relax_J_per_m2": {"film": 0.54, "ceramic": 0.08}, "contact_angle_degrees": 0, "metal_surface_energy_J_per_m2": 0.55, "ceramic_surface_energy_mean_of_both_faces_J_per_m2": 2.87, "first_layer_above_highest_ceramic_atom_angstrom": 1.68, "first_layer_to_nearest_ceramic_atom": {"Ca–Ti": {"least_angstrom": 2.99, "mean_angstrom": 3.11, "film_atoms": 9, "film_atoms_near_the_least": 9, "near_means_within_angstrom": 0.35}, "Ca–N": {"least_angstrom": 2.43, "mean_angstrom": 3.08, "film_atoms": 9, "film_atoms_near_the_least": 5, "near_means_within_angstrom": 0.35}}, "in_the_top_angstrom_of_a_cell_of_the_bare_face": "1 Ti", "area_angstrom2": 147.2, "film_principal_strains": [0.0662, -0.0036], "angle_as_laid_between_film_shortest_in_plane_bond_and_face_shortest_repeat_degrees": 22.8, "k_mesh": [3, 2, 1], "crystals": ["Ti₂N is indexed in P42/mnm, with a = 4.925 Å, c = 3.019 Å, as DFT relaxed it. It started from the Crystallography Open Database's entry 1100031, which PET-MAD relaxed first."], "structure_relaxed_by_PET_MAD": {"cell_angstrom": [[-6.965, -6.037, 0.0], [13.93, -9.056, 0.0], [0.0, 0.0, 30.647]], "elements": ["Ti", "Ti", "Ti", "Ti", "Ti", "Ti", "Ti", "N", "N", "N", "N", "N", "N", "N", "Ti", "Ti", "Ti", "Ti", "Ti", "Ti", "Ti", "Ti", "Ti", "Ti", "Ti", "Ti", "Ti", "Ti", "N", "N", "N", "N", "N", "N", "N", "Ti", "Ti", "Ti", "Ti", "Ti", "Ti", "Ti", "Ti", "Ti", "Ti", "Ti", "Ti", "Ti", "Ti", "Ti", "Ti", "Ti", "Ti", "Ti", "Ti", "Ti", "Ti", "Ti", "Ti", "Ti", "Ti", "Ti", "Ti", "N", "N", "N", "N", "N", "N", "N", "N", "N", "N", "N", "N", "N", "N", "Ti", "Ti", "Ti", "Ti", "Ti", "Ti", "Ti", "Ti", "Ti", "Ti", "Ti", "Ti", "Ti", "Ti", "N", "N", "N", "N", "N", "N", "N", "Ti", "Ti", "Ti", "Ti", "Ti", "Ti", "Ti", "Ti", "Ti", "Ti", "Ti", "Ti", "Ti", "Ti", "N", "N", "N", "N", "N", "N", "N", "Ti", "Ti", "Ti", "Ti", "Ti", "Ti", "Ti", "Ca", "Ca", "Ca", "Ca", "Ca", "Ca", "Ca", "Ca", "Ca", "Ca", "Ca", "Ca", "Ca", "Ca", "Ca", "Ca", "Ca", "Ca", "Ca", "Ca", "Ca", "Ca", "Ca", "Ca", "Ca", "Ca", "Ca", "Ca", "Ca", "Ca", "Ca", "Ca", "Ca", "Ca", "Ca", "Ca"], "positions_angstrom": [[3.482, -12.077, 5.5], [3.482, -9.058, 5.5], [3.482, -3.021, 5.5], [3.482, -6.04, 5.5], [-3.482, -6.04, 5.5], [-3.482, -3.021, 5.5], [10.447, -9.058, 5.5], [3.481, -10.567, 6.791], [3.481, -7.548, 6.791], [-3.484, -7.548, 6.791], [3.481, -4.53, 6.791], [-3.484, -4.53, 6.791], [10.446, -10.567, 6.791], [10.446, -7.548, 6.791], [1.375, -10.567, 6.793], [1.375, -7.548, 6.793], [1.375, -1.511, 6.793], [1.375, -4.53, 6.793], [8.34, -13.586, 6.793], [8.34, -10.567, 6.793], [8.34, -7.548, 6.793], [5.587, -10.567, 6.791], [5.587, -7.548, 6.791], [-1.378, -7.548, 6.791], [5.587, -4.53, 6.791], [-1.378, -4.53, 6.791], [-1.378, -1.511, 6.791], [5.587, -13.585, 6.791], [6.964, -12.076, 6.722], [6.964, -9.058, 6.722], [-0.001, -9.058, 6.722], [6.964, -6.039, 6.722], [-0.001, -6.039, 6.722], [-0.001, -3.02, 6.722], [-0.001, -0.002, 6.722], [3.482, -12.076, 8.202], [3.482, -9.057, 8.202], [3.482, -3.02, 8.202], [3.482, -6.038, 8.202], [-3.483, -6.038, 8.202], [-3.483, -3.02, 8.202], [10.447, -9.057, 8.202], [6.964, -12.075, 8.864], [6.964, -9.056, 8.864], [-0.001, -9.056, 8.864], [6.964, -6.037, 8.864], [-0.001, -6.037, 8.864], [-0.001, -3.019, 8.864], [13.929, -9.056, 8.864], [4.898, -10.565, 10.272], [4.898, -7.546, 10.272], [-2.067, -7.546, 10.272], [4.898, -4.528, 10.272], [-2.067, -4.528, 10.272], [11.863, -10.565, 10.272], [4.898, -13.584, 10.272], [2.067, -10.565, 10.272], [2.067, -7.546, 10.272], [2.067, -1.509, 10.272], [2.067, -4.528, 10.272], [-4.898, -4.528, 10.272], [9.032, -10.565, 10.272], [9.032, -7.546, 10.272], [6.965, -10.565, 10.272], [6.965, -7.546, 10.272], [-0.0, -7.546, 10.272], [6.965, -4.528, 10.272], [-0.0, -4.528, 10.272], [-0.0, -1.509, 10.272], [6.965, -13.584, 10.272], [3.482, -12.074, 10.272], [3.482, -9.056, 10.272], [3.482, -3.019, 10.272], [3.482, -6.037, 10.272], [-3.482, -6.037, 10.272], [-3.482, -3.019, 10.272], [10.447, -9.056, 10.272], [6.962, -12.08, 11.686], [6.973, -9.047, 11.687], [0.002, -9.045, 11.682], [6.976, -6.023, 11.692], [0.004, -6.036, 11.661], [0.002, -3.028, 11.684], [-0.007, -0.013, 11.693], [3.483, -12.071, 12.346], [3.498, -9.054, 12.352], [3.48, -3.02, 12.354], [3.501, -6.025, 12.346], [-3.504, -6.051, 12.342], [-3.499, -3.02, 12.352], [10.444, -9.063, 12.349], [3.491, -10.539, 13.818], [3.518, -7.556, 13.796], [-3.502, -7.549, 13.812], [3.494, -4.524, 13.816], [-3.528, -4.516, 13.788], [10.43, -10.588, 13.824], [10.444, -7.549, 13.814], [1.403, -10.514, 13.725], [1.428, -7.518, 13.615], [1.373, -1.558, 13.708], [1.392, -4.545, 13.725], [8.326, -13.611, 13.711], [8.348, -10.57, 13.71], [8.362, -7.513, 13.723], [5.577, -10.554, 13.702], [5.598, -7.514, 13.71], [-1.398, -7.527, 13.706], [5.587, -4.476, 13.698], [-1.432, -4.555, 13.611], [-1.41, -1.557, 13.727], [5.562, -13.614, 13.719], [6.949, -12.086, 13.803], [6.974, -9.04, 13.806], [0.018, -9.003, 13.841], [6.977, -5.989, 13.844], [-0.001, -6.037, 13.798], [-0.022, -3.067, 13.846], [-0.016, -0.045, 13.843], [3.469, -12.05, 15.096], [3.519, -9.028, 15.17], [3.494, -3.016, 15.135], [3.526, -6.066, 15.105], [-3.526, -6.007, 15.094], [-3.537, -3.05, 15.171], [10.456, -9.078, 15.112], [-0.109, -18.176, 16.25], [3.444, -13.519, 17.846], [0.097, -15.006, 16.255], [6.443, -18.98, 16.398], [7.11, -15.432, 16.394], [9.639, -19.855, 17.823], [4.212, -22.3, 17.841], [13.74, -20.753, 16.409], [7.417, -23.22, 16.394], [-0.873, -18.244, 19.884], [0.788, -14.748, 19.9], [2.152, -10.792, 19.554], [2.697, -19.218, 18.748], [4.721, -16.241, 19.54], [6.908, -21.043, 19.907], [8.342, -17.241, 19.853], [11.182, -22.969, 18.662], [12.463, -18.85, 19.844], [1.883, -17.189, 22.373], [3.43, -13.5, 22.373], [-1.987, -15.848, 22.373], [5.752, -18.531, 22.373], [7.3, -14.842, 22.373], [9.622, -19.873, 22.373], [4.204, -22.22, 22.373], [13.491, -21.214, 22.373], [8.074, -23.562, 22.373], [-0.826, -18.363, 25.147], [0.722, -14.674, 25.147], [2.27, -10.985, 25.147], [3.044, -19.705, 25.147], [4.591, -16.016, 25.147], [6.913, -21.046, 25.147], [8.461, -17.357, 25.147], [10.782, -22.388, 25.147], [12.33, -18.699, 25.147]]}, "structure_relaxed_by_DFT": {"cell_angstrom": [[-6.965, -6.037, 0.0], [13.93, -9.056, 0.0], [0.0, 0.0, 30.647]], "elements": ["Ti", "Ti", "Ti", "Ti", "Ti", "Ti", "Ti", "N", "N", "N", "N", "N", "N", "N", "Ti", "Ti", "Ti", "Ti", "Ti", "Ti", "Ti", "Ti", "Ti", "Ti", "Ti", "Ti", "Ti", "Ti", "N", "N", "N", "N", "N", "N", "N", "Ti", "Ti", "Ti", "Ti", "Ti", "Ti", "Ti", "Ti", "Ti", "Ti", "Ti", "Ti", "Ti", "Ti", "Ti", "Ti", "Ti", "Ti", "Ti", "Ti", "Ti", "Ti", "Ti", "Ti", "Ti", "Ti", "Ti", "Ti", "N", "N", "N", "N", "N", "N", "N", "N", "N", "N", "N", "N", "N", "N", "Ti", "Ti", "Ti", "Ti", "Ti", "Ti", "Ti", "Ti", "Ti", "Ti", "Ti", "Ti", "Ti", "Ti", "N", "N", "N", "N", "N", "N", "N", "Ti", "Ti", "Ti", "Ti", "Ti", "Ti", "Ti", "Ti", "Ti", "Ti", "Ti", "Ti", "Ti", "Ti", "N", "N", "N", "N", "N", "N", "N", "Ti", "Ti", "Ti", "Ti", "Ti", "Ti", "Ti", "Ca", "Ca", "Ca", "Ca", "Ca", "Ca", "Ca", "Ca", "Ca", "Ca", "Ca", "Ca", "Ca", "Ca", "Ca", "Ca", "Ca", "Ca", "Ca", "Ca", "Ca", "Ca", "Ca", "Ca", "Ca", "Ca", "Ca", "Ca", "Ca", "Ca", "Ca", "Ca", "Ca", "Ca", "Ca", "Ca"], "positions_angstrom": [[3.482, -12.077, 5.5], [3.482, -9.058, 5.5], [3.482, -3.021, 5.5], [3.482, -6.04, 5.5], [-3.482, -6.04, 5.5], [-3.482, -3.021, 5.5], [10.447, -9.058, 5.5], [3.481, -10.567, 6.791], [3.481, -7.548, 6.791], [-3.484, -7.548, 6.791], [3.481, -4.53, 6.791], [-3.484, -4.53, 6.791], [10.446, -10.567, 6.791], [10.446, -7.548, 6.791], [1.375, -10.567, 6.793], [1.375, -7.548, 6.793], [1.375, -1.511, 6.793], [1.375, -4.53, 6.793], [8.34, -13.586, 6.793], [8.34, -10.567, 6.793], [8.34, -7.548, 6.793], [5.587, -10.567, 6.791], [5.587, -7.548, 6.791], [-1.378, -7.548, 6.791], [5.587, -4.53, 6.791], [-1.378, -4.53, 6.791], [-1.378, -1.511, 6.791], [5.587, -13.585, 6.791], [6.964, -12.076, 6.722], [6.964, -9.058, 6.722], [-0.001, -9.058, 6.722], [6.964, -6.039, 6.722], [-0.001, -6.039, 6.722], [-0.001, -3.02, 6.722], [-0.001, -0.002, 6.722], [3.482, -12.076, 8.202], [3.482, -9.057, 8.202], [3.482, -3.02, 8.202], [3.482, -6.038, 8.202], [-3.483, -6.038, 8.202], [-3.483, -3.02, 8.202], [10.447, -9.057, 8.202], [6.964, -12.075, 8.864], [6.964, -9.056, 8.864], [-0.001, -9.056, 8.864], [6.964, -6.037, 8.864], [-0.001, -6.037, 8.864], [-0.001, -3.019, 8.864], [13.929, -9.056, 8.864], [4.898, -10.565, 10.272], [4.898, -7.546, 10.272], [-2.067, -7.546, 10.272], [4.898, -4.528, 10.272], [-2.067, -4.528, 10.272], [11.863, -10.565, 10.272], [4.898, -13.584, 10.272], [2.067, -10.565, 10.272], [2.067, -7.546, 10.272], [2.067, -1.509, 10.272], [2.067, -4.528, 10.272], [-4.898, -4.528, 10.272], [9.032, -10.565, 10.272], [9.032, -7.546, 10.272], [6.965, -10.565, 10.272], [6.965, -7.546, 10.272], [0.0, -7.546, 10.272], [6.965, -4.528, 10.272], [0.0, -4.528, 10.272], [0.0, -1.509, 10.272], [6.965, -13.584, 10.272], [3.482, -12.074, 10.272], [3.482, -9.056, 10.272], [3.482, -3.019, 10.272], [3.482, -6.037, 10.272], [-3.482, -6.037, 10.272], [-3.482, -3.019, 10.272], [10.447, -9.056, 10.272], [6.96, -12.082, 11.681], [6.973, -9.046, 11.682], [-0.001, -9.05, 11.682], [6.976, -6.023, 11.691], [0.0, -6.037, 11.663], [0.002, -3.024, 11.686], [-0.01, -0.014, 11.691], [3.48, -12.069, 12.344], [3.497, -9.051, 12.348], [3.478, -3.02, 12.352], [3.496, -6.022, 12.344], [-3.501, -6.054, 12.342], [-3.5, -3.021, 12.348], [10.445, -9.062, 12.348], [3.493, -10.539, 13.792], [3.521, -7.555, 13.765], [-3.505, -7.546, 13.79], [3.494, -4.53, 13.79], [-3.527, -4.517, 13.764], [10.431, -10.586, 13.798], [10.446, -7.548, 13.785], [1.4, -10.513, 13.711], [1.422, -7.518, 13.614], [1.367, -1.56, 13.69], [1.383, -4.553, 13.749], [8.32, -13.615, 13.694], [8.345, -10.57, 13.691], [8.365, -7.512, 13.716], [5.581, -10.554, 13.684], [5.605, -7.51, 13.696], [-1.391, -7.527, 13.742], [5.587, -4.478, 13.677], [-1.427, -4.561, 13.617], [-1.406, -1.558, 13.715], [5.561, -13.613, 13.707], [6.949, -12.086, 13.802], [6.977, -9.038, 13.807], [0.02, -9.005, 13.862], [6.982, -5.986, 13.852], [-0.004, -6.041, 13.806], [-0.028, -3.072, 13.864], [-0.023, -0.046, 13.849], [3.477, -12.046, 15.083], [3.542, -9.027, 15.145], [3.48, -3.02, 15.106], [3.538, -6.073, 15.093], [-3.547, -6.001, 15.084], [-3.554, -3.046, 15.146], [10.458, -9.077, 15.099], [-0.137, -18.179, 16.231], [3.424, -13.512, 17.817], [0.116, -15.0, 16.24], [6.393, -18.983, 16.411], [7.124, -15.441, 16.374], [9.6, -19.857, 17.783], [4.272, -22.314, 17.78], [13.745, -20.715, 16.379], [7.539, -23.143, 16.434], [-0.896, -18.26, 19.866], [0.805, -14.763, 19.891], [2.148, -10.796, 19.55], [2.678, -19.242, 18.741], [4.731, -16.235, 19.512], [6.908, -21.046, 19.882], [8.362, -17.222, 19.812], [11.21, -22.944, 18.688], [12.456, -18.873, 19.811], [1.884, -17.194, 22.345], [3.432, -13.504, 22.345], [-1.985, -15.852, 22.345], [5.754, -18.535, 22.345], [7.301, -14.846, 22.345], [9.623, -19.877, 22.345], [4.206, -22.225, 22.345], [13.492, -21.219, 22.345], [8.075, -23.566, 22.345], [-0.824, -18.368, 25.119], [0.723, -14.678, 25.119], [2.271, -10.989, 25.119], [3.045, -19.709, 25.119], [4.593, -16.02, 25.119], [6.914, -21.051, 25.119], [8.462, -17.362, 25.119], [10.784, -22.392, 25.119], [12.331, -18.703, 25.119]]}, "work_of_adhesion_is_capped": "The calculated work to part is larger than the metal's own work of cohesion, so the work of adhesion is the latter. The work to part is the interface's, and a margin of under about 0.1 J/m² doesn't settle which would break first.", "notes_on_the_results": {"known_limit": "The work to part is the strained film's, while the metal's surface energy is the unstrained one. The contact angle, the cap on the work of adhesion and any interface energy therefore mix the two, and may be biased where the strain changes the film's area by over 5%, as it does in this cell. The size of that bias wasn't calculated. ", "warnings": ["The first layer's atoms have moved sideways against one another by 1.2 Å in rms, so that layer has turned or rearranged under the rest of the film, and the results are for that structure. In PET-MAD this placing takes 1.49 J/m² to part, against a median of 1.45 for all 16."]}, "run_times": ["search of a film's placings with PET-MAD (162 atoms): 261 s on 16 vCPUs (AMD EPYC).", "r²SCAN+rVV10 relaxation of a slab, 6 runs (36 to 162 atoms): 54 to 1,406 s each on 16 vCPUs (AMD EPYC, Intel Xeon)."]}